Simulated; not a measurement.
{"material": "amorphous Al₀.₉Hf₀.₁O₁.₅₅ on InGaAs₂", "family": "amorphous insulators on silicon, germanium and other cubic channels", "design": {"channel": "InGaAs2", "host": "Al", "guest": "Hf", "share": 0.1, "nitrogen": 0}, "what": "one periodic stack of amorphous Al₀.₉Hf₀.₁O₁.₅₅ and InGaAs₂(001), with two interfaces", "formula": "Al58Ga24Hf6In24As40O111", "method": "A stack is periodic, with two abrupt interfaces on InGaAs₂(001), and has no native oxide, interlayer, hydrogen or fixed charge. Both of the channel's faces end in Ga and In. The insulator has just enough extra anions to take the electrons of the faces' cut bonds. The channel is an unstrained, ordered cell of eight atoms, and not a random alloy. The insulator was melted and quenched between the faces by the learned potential PET-MAD, with every mass set to 25 u, under restraints that keep the channel whole, its back bonds free of anions, the anions apart and the film unpolarised. Then r²SCAN relaxed it for up to about eight steps at one k-point, with the channel's inner planes held, and lined up the two sides by the potentials at their atoms. The insulator's edges are medians over 6 cells of the glass alone, which PET-MAD quenched and r²SCAN relaxed. They are from PBE0 with 1/ε∞ of exact exchange, in one snapshot of PET-MAD's zero-point and 300 K vibrations. The channel's edges are HSE06's at r²SCAN's lattice, with the valence edge raised as spin–orbit coupling raises r²SCAN's. The code is our DFT code, but for the channel's lattice and spin–orbit shift and the glass's ε∞, which are VASP's.", "check_against_measurements": {"summary": "This method failed its check, against internal photoemission from one group on 12 channels and photoemission from seven groups on silicon. Between channels, a change in the insulator's conduction edge over the channel's valence edge was 0.68 eV off (root mean square), where 0.5 was allowed and predicting no change gives 0.70. A change of insulator was 0.69 eV off for electrons, against 0.64, and 0.87 for holes, against 0.92. Without silica, both were about twice as far off as predicting no change. Against internal photoemission, the conduction edges of insulators other than silica lay 0.5 eV too low on silicon, on average, and 0.5 eV too high on germanium. Barriers for holes were 0.7 eV too high on average, and Al₂O₃'s and HfO₂'s on silicon 0.9 to 2.3 eV too high. Nine of the alloy channels weren't compared, SiGe among them. The channel's gap, which the barrier for electrons subtracts, is unchecked, as are the density, the permittivity and the bonds.", "properties": {}}, "caveats": ["The potential feels no long-range field, and it sets where the ions near the interface end up, and so the interface's dipole. Melting eight pairs again in r²SCAN moved their mean barriers by up to 0.7 eV, and the standard errors leave that out.", "A stack has a gap if r²SCAN gives it over 0.3 eV at its one k-point. The others are averaged in, and the mean is unsound if they are the majority.", "By our own rule, a cell is partly crystallised if its cations' strongest Bragg peak is over half a perfect crystal's. Glassy ones have 0.15 to 0.4 of it, and some lie between.", "The hybrid's gaps of these glasses can miss those of real films by about 2 eV either way. Silica's is 9.9 eV against a measured 8.9 (Afanas'ev and Stesmans, 2000)."], "against_photoemission": "This very pair wasn't compared. In the check's Al₂O₃ on InGaAs₂, the insulator's conduction edge over the channel's valence edge is 0.27 eV below one group's measured value, and the barrier for holes is 1.33 eV above what follows from that group's gap of the insulator. This design may miss by another amount.", "this_stack": {"electron_barrier_ev": 2.685, "hole_barrier_ev": 3.901, "r2scan_gap_at_one_k_point_ev": 1.459}, "mean_of_all_stacks": {"electron_barrier_ev": 2.952, "hole_barrier_ev": 3.634, "percent_with_a_gap": 100.0}, "partly_crystallised": false, "strongest_bragg_peak_of_the_cations": 0.136, "mean_atom_of_the_channel_faces": {"bonds_to_insulator_anions": 2.25, "bonds_to_insulator_cations": 0.438, "bonds_along_the_face": 0.0, "share_with_under_four_bonds": 0.0}, "largest_force_left_ev_angstrom": 0.083, "quench_ps": 13.8, "structure_from_learned_potential": {"lattice_angstrom": [[11.782, 0.0, 0.0], [0.0, 11.782, 0.0], [0.0, 0.0, 32.043]], "sites_fractional": [["Ga", 0.9513, 0.9729, 0.4678], ["In", 0.3196, 0.2746, 0.4636], ["Ga", 0.0193, 0.4946, 0.4588], ["In", 0.2417, 0.7534, 0.4682], ["Ga", 0.5565, 0.0264, 0.4498], ["In", 0.7514, 0.2606, 0.4382], ["Ga", 0.4762, 0.5262, 0.4605], ["In", 0.7359, 0.712, 0.4672], ["As", 0.1336, 0.3604, 0.4186], ["As", 0.4024, 0.1279, 0.4114], ["As", 0.1105, 0.8838, 0.421], ["As", 0.3644, 0.6369, 0.412], ["As", 0.5987, 0.3949, 0.4124], ["As", 0.8967, 0.1201, 0.4096], ["As", 0.6308, 0.8625, 0.4126], ["As", 0.8816, 0.6132, 0.4152], ["Ga", 0.0099, 0.2502, 0.3678], ["In", 0.2474, 0.0003, 0.3702], ["Ga", 0.0, 0.7513, 0.3713], ["In", 0.2458, 0.4967, 0.3677], ["Ga", 0.5031, 0.2569, 0.3652], ["In", 0.752, 0.9985, 0.3663], ["Ga", 0.4988, 0.7531, 0.3685], ["In", 0.7487, 0.5022, 0.3661], ["As", 0.1151, 0.125, 0.3217], ["As", 0.385, 0.375, 0.3217], ["As", 0.1151, 0.625, 0.3217], ["As", 0.385, 0.875, 0.3217], ["As", 0.6151, 0.125, 0.3217], ["As", 0.885, 0.375, 0.3217], ["As", 0.6151, 0.625, 0.3217], ["As", 0.885, 0.875, 0.3217], ["Ga", 0.0, 0.0, 0.2758], ["In", 0.25, 0.25, 0.2758], ["Ga", 0.0, 0.5, 0.2758], ["In", 0.25, 0.75, 0.2758], ["Ga", 0.5, 0.0, 0.2758], ["In", 0.75, 0.25, 0.2758], ["Ga", 0.5, 0.5, 0.2758], ["In", 0.75, 0.75, 0.2758], ["As", 0.1151, 0.375, 0.2298], ["As", 0.385, 0.125, 0.2298], ["As", 0.1151, 0.875, 0.2298], ["As", 0.385, 0.625, 0.2298], ["As", 0.6151, 0.375, 0.2298], ["As", 0.885, 0.125, 0.2298], ["As", 0.6151, 0.875, 0.2298], ["As", 0.885, 0.625, 0.2298], ["Ga", 0.0, 0.25, 0.1838], ["In", 0.25, 0.0, 0.1838], ["Ga", 0.0, 0.75, 0.1838], ["In", 0.25, 0.5, 0.1838], ["Ga", 0.5, 0.25, 0.1838], ["In", 0.75, 0.0, 0.1838], ["Ga", 0.5, 0.75, 0.1838], ["In", 0.75, 0.5, 0.1838], ["As", 0.1151, 0.125, 0.1379], ["As", 0.385, 0.375, 0.1379], ["As", 0.1151, 0.625, 0.1379], ["As", 0.385, 0.875, 0.1379], ["As", 0.6151, 0.125, 0.1379], ["As", 0.885, 0.375, 0.1379], ["As", 0.6151, 0.625, 0.1379], ["As", 0.885, 0.875, 0.1379], ["Ga", 0.001, 0.9987, 0.0928], ["In", 0.2393, 0.2624, 0.0929], ["Ga", 0.0018, 0.504, 0.0899], ["In", 0.2444, 0.7518, 0.0897], ["Ga", 0.4987, 0.0014, 0.0937], ["In", 0.7557, 0.2463, 0.0926], ["Ga", 0.4969, 0.5084, 0.0931], ["In", 0.7472, 0.7497, 0.0911], ["As", 0.1286, 0.3946, 0.041], ["As", 0.3768, 0.1303, 0.0534], ["As", 0.1037, 0.8782, 0.042], ["As", 0.3897, 0.6338, 0.0444], ["As", 0.6206, 0.3843, 0.0519], ["As", 0.9063, 0.1342, 0.0477], ["As", 0.6247, 0.8926, 0.0473], ["As", 0.88, 0.6264, 0.0432], ["Ga", 0.0216, 0.2602, 0.9981], ["In", 0.2472, 0.013, 0.0045], ["Ga", 0.9613, 0.7747, 0.9959], ["In", 0.2864, 0.4987, 0.991], ["Ga", 0.5014, 0.2549, 0.0144], ["In", 0.7594, 0.03, 0.0032], ["Ga", 0.4899, 0.7912, 0.0047], ["In", 0.7787, 0.4611, 0.003], ["O", 0.8335, 0.4507, 0.6545], ["O", 0.6074, 0.3197, 0.6167], ["O", 0.1718, 0.3473, 0.5781], ["O", 0.445, 0.0867, 0.5817], ["O", 0.609, 0.7926, 0.6348], ["Al", 0.1362, 0.4391, 0.9038], ["O", 0.8481, 0.8795, 0.9765], ["O", 0.6059, 0.6448, 0.562], ["O", 0.8183, 0.8583, 0.5829], ["Al", 0.6265, 0.1553, 0.939], ["O", 0.8066, 0.8112, 0.6762], ["Al", 0.8704, 0.3713, 0.538], ["O", 0.861, 0.7672, 0.8944], ["O", 0.5107, 0.9577, 0.8415], ["Al", 0.7362, 0.2693, 0.8274], ["O", 0.7153, 0.1279, 0.8541], ["O", 0.0135, 0.4426, 0.9317], ["O", 0.2688, 0.9998, 0.5328], ["Al", 0.208, 0.6001, 0.7377], ["Al", 0.7445, 0.5949, 0.559], ["Al", 0.5496, 0.1031, 0.5425], ["Al", 0.5055, 0.5852, 0.8704], ["O", 0.4106, 0.3456, 0.9806], ["O", 0.123, 0.5748, 0.8762], ["Al", 0.2969, 0.7655, 0.6646], ["Al", 0.3926, 0.929, 0.5226], ["O", 0.1584, 0.0266, 0.6825], ["Al", 0.3092, 0.3971, 0.5446], ["O", 0.0245, 0.9023, 0.815], ["O", 0.9948, 0.4352, 0.5135], ["Al", 0.9249, 0.5518, 0.6246], ["O", 0.1254, 0.301, 0.8774], ["Al", 0.1245, 0.6875, 0.917], ["O", 0.8239, 0.2738, 0.4987], ["Al", 0.1464, 0.1927, 0.7502], ["Al", 0.1971, 0.1691, 0.9153], ["O", 0.86, 0.4614, 0.738], ["O", 0.7639, 0.0886, 0.9332], ["O", 0.9325, 0.8342, 0.4948], ["O", 0.328, 0.2484, 0.8962], ["O", 0.6109, 0.0488, 0.6413], ["O", 0.4028, 0.0683, 0.6717], ["Al", 0.0738, 0.0496, 0.8187], ["Al", 0.3263, 0.3466, 0.7067], ["Al", 0.305, 0.1194, 0.5598], ["Al", 0.3759, 0.7369, 0.9274], ["O", 0.4989, 0.5119, 0.8222], ["O", 0.6828, 0.0422, 0.5503], ["O", 0.6997, 0.3995, 0.8561], ["O", 0.3985, 0.6642, 0.5518], ["O", 0.6103, 0.1533, 0.9926], ["Al", 0.9439, 0.7749, 0.6957], ["O", 0.8405, 0.6376, 0.5207], ["Hf", 0.427, 0.7954, 0.7446], ["O", 0.5, 0.4739, 0.907], ["O", 0.1956, 0.6692, 0.6895], ["Al", 0.1627, 0.2587, 0.6214], ["O", 0.2904, 0.425, 0.8172], ["Al", 0.7637, 0.782, 0.6233], ["O", 0.2431, 0.6844, 0.6172], ["Al", 0.6444, 0.4773, 0.8116], ["O", 0.3302, 0.8935, 0.635], ["O", 0.2786, 0.8489, 0.7187], ["Al", 0.5609, 0.3257, 0.743], ["Al", 0.6707, 0.3196, 0.5677], ["Al", 0.9974, 0.768, 0.7786], ["O", 0.6389, 0.3332, 0.7893], ["O", 0.2528, 0.6768, 0.9449], ["O", 0.0399, 0.6074, 0.5832], ["O", 0.6042, 0.2369, 0.532], ["O", 0.4063, 0.8111, 0.4908], ["O", 0.0291, 0.2621, 0.6464], ["O", 0.355, 0.8804, 0.9015], ["O", 0.4269, 0.9807, 0.7561], ["O", 0.0213, 0.7008, 0.9537], ["O", 0.5388, 0.1831, 0.7267], ["O", 0.2144, 0.4544, 0.7229], ["O", 0.0465, 0.3025, 0.7327], ["Al", 0.1026, 0.3835, 0.6881], ["Al", 0.0801, 0.4631, 0.5619], ["O", 0.285, 0.0665, 0.9427], ["O", 0.8807, 0.318, 0.982], ["Al", 0.7673, 0.9196, 0.538], ["O", 0.5726, 0.2825, 0.9204], ["O", 0.6697, 0.8244, 0.5123], ["O", 0.9162, 0.9693, 0.8912], ["O", 0.6107, 0.7842, 0.7396], ["Al", 0.4883, 0.4035, 0.6298], ["O", 0.4372, 0.7265, 0.685], ["O", 0.7734, 0.2053, 0.6682], ["Al", 0.9951, 0.2798, 0.8419], ["O", 0.677, 0.1156, 0.4669], ["O", 0.2697, 0.4403, 0.9297], ["Al", 0.8219, 0.8934, 0.9229], ["Al", 0.1556, 0.9388, 0.7251], ["O", 0.1257, 0.2223, 0.8046], ["Al", 0.754, 0.4744, 0.7012], ["O", 0.3447, 0.6294, 0.7605], ["Al", 0.4066, 0.3555, 0.9254], ["O", 0.8599, 0.0287, 0.5109], ["Hf", 0.872, 0.2954, 0.6324], ["O", 0.6851, 0.6134, 0.6914], ["O", 0.9656, 0.1274, 0.8424], ["Al", 0.8606, 0.1118, 0.8836], ["Hf", 0.002, 0.7068, 0.5247], ["O", 0.6786, 0.5904, 0.7802], ["O", 0.2187, 0.5226, 0.5456], ["O", 0.8758, 0.7276, 0.7437], ["O", 0.407, 0.694, 0.8752], ["Hf", 0.6087, 0.2003, 0.6662], ["O", 0.7273, 0.812, 0.819], ["O", 0.4402, 0.3221, 0.6698], ["O", 0.2918, 0.209, 0.7334], ["Al", 0.485, 0.575, 0.5791], ["Al", 0.4031, 0.016, 0.8087], ["O", 0.1189, 0.8177, 0.8863], ["O", 0.9418, 0.4208, 0.5869], ["O", 0.9855, 0.6897, 0.6547], ["O", 0.5143, 0.553, 0.6336], ["Al", 0.3872, 0.4984, 0.7859], ["O", 0.488, 0.7612, 0.8032], ["O", 0.8012, 0.6357, 0.6081], ["O", 0.4813, 0.0354, 0.5006], ["O", 0.1043, 0.6405, 0.7753], ["O", 0.1735, 0.7591, 0.5321], ["Al", 0.6396, 0.4098, 0.9065], ["Hf", 0.4989, 0.9402, 0.6199], ["Al", 0.8888, 0.3699, 0.9295], ["O", 0.014, 0.435, 0.8148], ["O", 0.6421, 0.6383, 0.8683], ["Al", 0.2526, 0.6636, 0.5622], ["O", 0.0613, 0.4932, 0.6536], ["O", 0.4262, 0.4326, 0.5796], ["O", 0.6447, 0.374, 0.7025], ["O", 0.8698, 0.2857, 0.8031], ["O", 0.2297, 0.1292, 0.6083], ["O", 0.1327, 0.0447, 0.7649], ["O", 0.0791, 0.6295, 0.4785], ["Al", 0.5648, 0.669, 0.6631], ["Al", 0.0547, 0.5786, 0.8253], ["Al", 0.2712, 0.0315, 0.6491], ["O", 0.4882, 0.8715, 0.5622], ["Al", 0.7561, 0.143, 0.5155], ["O", 0.969, 0.703, 0.8288], ["Hf", 0.2706, 0.2709, 0.8355], ["O", 0.7563, 0.4473, 0.9371], ["Al", 0.4276, 0.8254, 0.848], ["Al", 0.7406, 0.7331, 0.7189], ["O", 0.3068, 0.9016, 0.8254], ["Al", 0.4103, 0.9883, 0.9366], ["Al", 0.5286, 0.7469, 0.5238], ["O", 0.5715, 0.6329, 0.4838], ["Al", 0.9732, 0.8329, 0.8625], ["O", 0.0429, 0.8425, 0.7291], ["O", 0.685, 0.8873, 0.8971], ["Al", 0.223, 0.9181, 0.8725], ["O", 0.8077, 0.2527, 0.5752], ["O", 0.3829, 0.4275, 0.4922], ["O", 0.3767, 0.157, 0.8129], ["O", 0.8847, 0.2692, 0.8884], ["Al", 0.624, 0.0069, 0.8722], ["O", 0.7342, 0.4464, 0.5502], ["O", 0.5013, 0.7251, 0.9541], ["O", 0.2243, 0.3186, 0.6656], ["O", 0.4305, 0.3998, 0.7471], ["Al", 0.6343, 0.728, 0.7924], ["Al", 0.7293, 0.7574, 0.8688], ["O", 0.5342, 0.0517, 0.9163], ["Al", 0.4087, 0.1066, 0.7242], ["O", 0.3976, 0.9128, 0.984], ["Al", 0.12, 0.6293, 0.6431], ["Al", 0.9428, 0.3779, 0.7681], ["O", 0.1037, 0.1882, 0.9579], ["O", 0.3148, 0.2462, 0.5299], ["O", 0.1748, 0.0598, 0.8674]]}, "structure_after_r2scan": {"lattice_angstrom": [[11.782, 0.0, 0.0], [0.0, 11.782, 0.0], [0.0, 0.0, 32.043]], "sites_fractional": [["Ga", 0.9486, 0.9649, 0.4669], ["In", 0.3149, 0.2671, 0.4636], ["Ga", 0.0145, 0.4914, 0.4599], ["In", 0.2341, 0.7432, 0.4698], ["Ga", 0.5561, 0.0178, 0.4493], ["In", 0.7487, 0.2502, 0.4389], ["Ga", 0.4723, 0.5168, 0.4599], ["In", 0.7353, 0.7011, 0.4663], ["As", 0.1309, 0.3566, 0.4194], ["As", 0.4013, 0.123, 0.4117], ["As", 0.106, 0.8757, 0.422], ["As", 0.3609, 0.6328, 0.4126], ["As", 0.5968, 0.3862, 0.4133], ["As", 0.8973, 0.1152, 0.4087], ["As", 0.6294, 0.8545, 0.4123], ["As", 0.8802, 0.6065, 0.4146], ["Ga", 0.0078, 0.2499, 0.3677], ["In", 0.2447, 0.9971, 0.3711], ["Ga", 0.9966, 0.7468, 0.371], ["In", 0.243, 0.4931, 0.3682], ["Ga", 0.5004, 0.2531, 0.3653], ["In", 0.7485, 0.9947, 0.3667], ["Ga", 0.4955, 0.7491, 0.3686], ["In", 0.7438, 0.4967, 0.3665], ["As", 0.1151, 0.125, 0.3217], ["As", 0.385, 0.375, 0.3217], ["As", 0.1151, 0.625, 0.3217], ["As", 0.385, 0.875, 0.3217], ["As", 0.6151, 0.125, 0.3217], ["As", 0.885, 0.375, 0.3217], ["As", 0.6151, 0.625, 0.3217], ["As", 0.885, 0.875, 0.3217], ["Ga", 0.0, 0.0, 0.2758], ["In", 0.25, 0.25, 0.2758], ["Ga", 0.0, 0.5, 0.2758], ["In", 0.25, 0.75, 0.2758], ["Ga", 0.5, 0.0, 0.2758], ["In", 0.75, 0.25, 0.2758], ["Ga", 0.5, 0.5, 0.2758], ["In", 0.75, 0.75, 0.2758], ["As", 0.1151, 0.375, 0.2298], ["As", 0.385, 0.125, 0.2298], ["As", 0.1151, 0.875, 0.2298], ["As", 0.385, 0.625, 0.2298], ["As", 0.6151, 0.375, 0.2298], ["As", 0.885, 0.125, 0.2298], ["As", 0.6151, 0.875, 0.2298], ["As", 0.885, 0.625, 0.2298], ["Ga", 0.0, 0.25, 0.1838], ["In", 0.25, 0.0, 0.1838], ["Ga", 0.0, 0.75, 0.1838], ["In", 0.25, 0.5, 0.1838], ["Ga", 0.5, 0.25, 0.1838], ["In", 0.75, 0.0, 0.1838], ["Ga", 0.5, 0.75, 0.1838], ["In", 0.75, 0.5, 0.1838], ["As", 0.1151, 0.125, 0.1379], ["As", 0.385, 0.375, 0.1379], ["As", 0.1151, 0.625, 0.1379], ["As", 0.385, 0.875, 0.1379], ["As", 0.6151, 0.125, 0.1379], ["As", 0.885, 0.375, 0.1379], ["As", 0.6151, 0.625, 0.1379], ["As", 0.885, 0.875, 0.1379], ["Ga", 0.0031, 0.9957, 0.0927], ["In", 0.2414, 0.2602, 0.0925], ["Ga", 0.0028, 0.5017, 0.0899], ["In", 0.2467, 0.7488, 0.0894], ["Ga", 0.5005, 0.9987, 0.0933], ["In", 0.7566, 0.2448, 0.0927], ["Ga", 0.498, 0.5063, 0.093], ["In", 0.7493, 0.7471, 0.0909], ["As", 0.1278, 0.3903, 0.0404], ["As", 0.3766, 0.1247, 0.0528], ["As", 0.103, 0.8718, 0.0418], ["As", 0.3885, 0.6266, 0.0436], ["As", 0.6199, 0.3799, 0.0512], ["As", 0.9056, 0.1291, 0.0479], ["As", 0.6239, 0.8865, 0.0464], ["As", 0.8795, 0.6197, 0.0427], ["Ga", 0.0217, 0.2509, 0.9986], ["In", 0.2459, 0.0062, 0.0043], ["Ga", 0.9625, 0.7652, 0.9954], ["In", 0.2861, 0.4882, 0.99], ["Ga", 0.5027, 0.247, 0.0141], ["In", 0.7616, 0.0204, 0.0032], ["Ga", 0.4883, 0.7822, 0.0046], ["In", 0.7793, 0.4525, 0.0021], ["O", 0.8333, 0.4358, 0.654], ["O", 0.6031, 0.3044, 0.6158], ["O", 0.1701, 0.3383, 0.5779], ["O", 0.448, 0.0709, 0.5812], ["O", 0.6138, 0.778, 0.6327], ["Al", 0.1357, 0.425, 0.9025], ["O", 0.8494, 0.8697, 0.9759], ["O", 0.6024, 0.6271, 0.5611], ["O", 0.8348, 0.832, 0.579], ["Al", 0.6246, 0.1421, 0.9392], ["O", 0.8085, 0.8, 0.6743], ["Al", 0.8705, 0.3573, 0.5376], ["O", 0.8606, 0.7532, 0.8942], ["O", 0.5109, 0.9433, 0.8414], ["Al", 0.7343, 0.2539, 0.8266], ["O", 0.7142, 0.1128, 0.8527], ["O", 0.0111, 0.4316, 0.9289], ["O", 0.27, 0.9883, 0.5327], ["Al", 0.2079, 0.5853, 0.738], ["Al", 0.7412, 0.5777, 0.5585], ["Al", 0.5563, 0.0786, 0.5429], ["Al", 0.5047, 0.571, 0.8701], ["O", 0.4107, 0.3363, 0.9801], ["O", 0.1245, 0.5617, 0.8752], ["Al", 0.2966, 0.7529, 0.6645], ["Al", 0.3921, 0.9154, 0.5224], ["O", 0.1574, 0.0084, 0.6808], ["Al", 0.3043, 0.3867, 0.5447], ["O", 0.0217, 0.8879, 0.8141], ["O", 0.9942, 0.4212, 0.5129], ["Al", 0.924, 0.5363, 0.6241], ["O", 0.1244, 0.2843, 0.8772], ["Al", 0.1251, 0.6738, 0.9164], ["O", 0.8233, 0.2614, 0.4984], ["Al", 0.1462, 0.179, 0.7502], ["Al", 0.1949, 0.1577, 0.9151], ["O", 0.8626, 0.4489, 0.737], ["O", 0.7616, 0.0753, 0.9319], ["O", 0.9048, 0.8264, 0.4952], ["O", 0.3275, 0.2342, 0.8958], ["O", 0.6112, 0.0342, 0.6406], ["O", 0.4021, 0.0529, 0.6715], ["Al", 0.0723, 0.035, 0.8181], ["Al", 0.3258, 0.3325, 0.7065], ["Al", 0.3084, 0.1082, 0.5593], ["Al", 0.3761, 0.7237, 0.9271], ["O", 0.4975, 0.4974, 0.822], ["O", 0.6904, 0.0178, 0.5487], ["O", 0.6971, 0.3833, 0.8557], ["O", 0.3941, 0.6532, 0.5527], ["O", 0.6116, 0.1442, 0.9927], ["Al", 0.944, 0.7632, 0.6954], ["O", 0.8386, 0.6194, 0.5206], ["Hf", 0.4272, 0.7803, 0.7442], ["O", 0.4985, 0.46, 0.9064], ["O", 0.1981, 0.6539, 0.6898], ["Al", 0.1638, 0.2469, 0.6207], ["O", 0.2889, 0.408, 0.8166], ["Al", 0.7691, 0.7669, 0.621], ["O", 0.238, 0.6735, 0.6173], ["Al", 0.6423, 0.4609, 0.8113], ["O", 0.3299, 0.8796, 0.6339], ["O", 0.2793, 0.8348, 0.718], ["Al", 0.5608, 0.3116, 0.7421], ["Al", 0.671, 0.3026, 0.5677], ["Al", 0.9957, 0.7549, 0.7784], ["O", 0.6374, 0.3174, 0.7886], ["O", 0.2538, 0.6612, 0.9441], ["O", 0.0332, 0.5953, 0.5827], ["O", 0.6112, 0.2129, 0.5327], ["O", 0.4025, 0.7965, 0.491], ["O", 0.0301, 0.2461, 0.6457], ["O", 0.3546, 0.8666, 0.9013], ["O", 0.4272, 0.9662, 0.7557], ["O", 0.0231, 0.6901, 0.9535], ["O", 0.5391, 0.1687, 0.726], ["O", 0.2141, 0.4398, 0.723], ["O", 0.0463, 0.2881, 0.7323], ["Al", 0.1029, 0.3698, 0.6881], ["Al", 0.0772, 0.4532, 0.5608], ["O", 0.2813, 0.0516, 0.941], ["O", 0.8821, 0.3103, 0.9816], ["Al", 0.7821, 0.8991, 0.5338], ["O", 0.5697, 0.2677, 0.9196], ["O", 0.6698, 0.8078, 0.5124], ["O", 0.9154, 0.9554, 0.8903], ["O", 0.6109, 0.7702, 0.7389], ["Al", 0.4857, 0.3899, 0.6297], ["O", 0.4398, 0.7163, 0.6836], ["O", 0.7723, 0.1924, 0.6675], ["Al", 0.9931, 0.2648, 0.8415], ["O", 0.6815, 0.1007, 0.4662], ["O", 0.2679, 0.4255, 0.9288], ["Al", 0.8215, 0.8802, 0.9225], ["Al", 0.1558, 0.9249, 0.7244], ["O", 0.1244, 0.2087, 0.8042], ["Al", 0.7546, 0.4619, 0.7008], ["O", 0.345, 0.6138, 0.7602], ["Al", 0.4052, 0.3419, 0.9249], ["O", 0.8703, 0.0246, 0.5117], ["Hf", 0.8735, 0.2804, 0.632], ["O", 0.6868, 0.6018, 0.6903], ["O", 0.9636, 0.1129, 0.8412], ["Al", 0.8593, 0.0976, 0.8828], ["Hf", 0.9889, 0.7044, 0.5283], ["O", 0.6758, 0.573, 0.7794], ["O", 0.2145, 0.5137, 0.5443], ["O", 0.8736, 0.7176, 0.7429], ["O", 0.4067, 0.68, 0.8749], ["Hf", 0.6082, 0.1861, 0.6654], ["O", 0.7283, 0.7939, 0.8183], ["O", 0.4398, 0.3084, 0.6699], ["O", 0.291, 0.1942, 0.7325], ["Al", 0.4801, 0.5617, 0.579], ["Al", 0.4037, 0.001, 0.8084], ["O", 0.1191, 0.804, 0.8855], ["O", 0.9408, 0.4065, 0.5864], ["O", 0.9845, 0.6752, 0.6551], ["O", 0.5128, 0.5395, 0.6333], ["Al", 0.3863, 0.4822, 0.7858], ["O", 0.4885, 0.7472, 0.8027], ["O", 0.7992, 0.6189, 0.6075], ["O", 0.483, 0.0203, 0.5004], ["O", 0.103, 0.6264, 0.7749], ["O", 0.1647, 0.7506, 0.5336], ["Al", 0.6374, 0.3948, 0.9062], ["Hf", 0.4991, 0.9247, 0.6197], ["Al", 0.8875, 0.3574, 0.9287], ["O", 0.0129, 0.4208, 0.8148], ["O", 0.641, 0.624, 0.8681], ["Al", 0.2473, 0.6541, 0.5621], ["O", 0.0611, 0.479, 0.6534], ["O", 0.4205, 0.4204, 0.58], ["O", 0.6449, 0.3626, 0.7022], ["O", 0.868, 0.2724, 0.8025], ["O", 0.2336, 0.1186, 0.6078], ["O", 0.1321, 0.0309, 0.7641], ["O", 0.0647, 0.6283, 0.481], ["Al", 0.5668, 0.656, 0.6616], ["Al", 0.054, 0.5647, 0.8248], ["Al", 0.2711, 0.0177, 0.6481], ["O", 0.4894, 0.8585, 0.5617], ["Al", 0.7585, 0.129, 0.5162], ["O", 0.9679, 0.6884, 0.8284], ["Hf", 0.2697, 0.2545, 0.8354], ["O", 0.7545, 0.4337, 0.9361], ["Al", 0.428, 0.8109, 0.8477], ["Al", 0.7404, 0.7237, 0.7171], ["O", 0.3071, 0.8869, 0.8252], ["Al", 0.4083, 0.975, 0.9366], ["Al", 0.5285, 0.7331, 0.5235], ["O", 0.5695, 0.6221, 0.4827], ["Al", 0.9726, 0.8185, 0.8622], ["O", 0.0437, 0.8281, 0.7288], ["O", 0.6852, 0.8731, 0.8964], ["Al", 0.2232, 0.9053, 0.8723], ["O", 0.8085, 0.2369, 0.5752], ["O", 0.3786, 0.4184, 0.492], ["O", 0.3751, 0.1417, 0.8122], ["O", 0.8845, 0.2548, 0.8879], ["Al", 0.623, 0.9935, 0.8725], ["O", 0.7327, 0.4296, 0.55], ["O", 0.5018, 0.7171, 0.9535], ["O", 0.2245, 0.3067, 0.665], ["O", 0.43, 0.3848, 0.7468], ["Al", 0.6345, 0.7113, 0.7917], ["Al", 0.7291, 0.7427, 0.8685], ["O", 0.5332, 0.0373, 0.9166], ["Al", 0.4089, 0.0922, 0.7238], ["O", 0.3957, 0.9037, 0.9846], ["Al", 0.1192, 0.6154, 0.6444], ["Al", 0.9423, 0.3644, 0.7678], ["O", 0.1047, 0.1783, 0.9584], ["O", 0.312, 0.2357, 0.5296], ["O", 0.1735, 0.0462, 0.8661]]}, "definitions": "The barrier for holes is the channel's valence edge less the insulator's, and that for electrons is the insulator's conduction edge less the channel's. By our own rule, the glass's valence edge passes over one filled level for every 20 anions, which in oxides usually puts it 0.2 to 0.7 eV under the highest, and with nitrogen can put it further. Its conduction edge passes over up to as many empty levels that are spread over fewer than ten atoms.", "run_times": ["r²SCAN and HSE06 on the channel's crystal in our DFT code (8 atoms): 279 s on 16 vCPUs (AMD EPYC).", "melt, quench and vibrations of the glass with PET-MAD, 6 runs (120 atoms): 1,011 to 3,952 s each on 4 vCPUs (AMD EPYC, Intel Xeon).", "r²SCAN relaxation of the glass in our DFT code, 6 runs (120 atoms): 106 to 282 s each on 16 vCPUs (AMD EPYC, Intel Xeon).", "levels of the glass in our DFT code, once with HSE06 and twice with dielectric-dependent PBE0, 6 runs (120 atoms): 231 to 403 s each on 16 vCPUs (AMD EPYC, Intel Xeon).", "melt and quench of the insulator on the channel with PET-MAD, 10 runs (263 atoms): 598 to 1,430 s each on 16 vCPUs (AMD EPYC, Intel Xeon).", "r²SCAN relaxation of the stack in our DFT code, 10 runs (263 atoms): 203 to 567 s each on 16 vCPUs (AMD EPYC, Intel Xeon)."]}